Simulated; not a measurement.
{"formula": "Zr3N4", "space_group": "Pnma", "property": "point defect", "of": {"defect": "S on N's site", "site": ["N", "4c", 0.3567, 0.25, 0.4819]}, "method": {"name": "HSE06 supercell at one k-point, with the atoms held where r²SCAN left them after a search in PBEsol, and corrected for its size", "program": "VASP 6.6.1, with our DFT code for the band gap and the permittivities, and pydefect 0.10.1 for the correction", "known_error": "Twenty donors' levels were 0.13 eV from measured ones on average, but the eight deeper than 0.1 eV were 0.3 off and the worst 1.2."}, "notes": ["Only the nearest neighbours are listed, so longer bonds may be left out.", "A shallow level's depth isn't the hybrid's own, since the model takes its mass and permittivity from the study in r²SCAN.", "The remaining notes are on the crystal's structure and ground state.", "The gap in r²SCAN is typically 20 to 30% too narrow, by our tests."], "caution": "Some of these results are doubtful; see the notes after them.", "structure": {"cell": {"a": 9.797, "b": 3.282, "c": 10.817}, "sites": [["Zr", "4c", 0.0691, 0.25, 0.1249], ["Zr", "4c", 0.1069, 0.25, 0.5935], ["Zr", "4c", 0.2308, 0.25, 0.8529], ["N", "4c", 0.006, 0.25, 0.7745], ["N", "4c", 0.2624, 0.25, 0.2151], ["N", "4c", 0.3567, 0.25, 0.4819], ["N", "4c", 0.397, 0.25, 0.9723]], "relaxed_in": "r²SCAN", "starting_structure": "a calculated one from the Materials Project"}, "values": {"host_band_gap_eV": 1.98, "stable_charges": [1, 0], "further_charges_may_be_stable": true, "transition_levels": [{"charges": "+1/0", "above_valence_band_eV": 1.98, "below_conduction_band_eV": 0.0, "kind": "shallow donor"}]}, "ground_state": {"method": "r²SCAN", "program": "our DFT code", "energy_above_hull_meV_per_atom": 0, "magnetic_order": "none"}, "notes_on_the_results": {"notes": ["Charges from +1 to −1 were calculated, in a supercell of 84 atoms whose images lie 9.8 Å apart. There, at one mean-value k-point, away from Γ, VASP relaxed ten defect structures with PBEsol, and then, with r²SCAN, the best at each charge that the defect held. A relaxation stops, often at its first step in the second functional, once it is predicted to gain under 4 meV more in the first or 8 meV in the second, and that gain is counted. One that runs out of steps may have up to 50 meV left. The size correction (after Kumagai and Oba) uses a static permittivity of 46 to 70 by axis. Of three sites it is on the one that is lowest at a charge of +1, by 0.31 and 1.61 eV in PBEsol. Its other charges were started only there, and on another site its levels may differ. Of the four sites that N has, only three were calculated.", "VASP then ran HSE06 on two of the defect's structures and on the perfect cell, with the atoms held. Those are the states that were stable in r²SCAN or might become so, and the hybrid hasn't tested any other charge. The valence-band top is the perfect cell's highest level, moved by r²SCAN's step from its k-point to the true top, and the gap of 2.0 eV is HSE06's by our DFT code.", "As the Fermi level rises through the gap, the defect's charge goes from +1 to 0. (+1/0) is shallow: no deeper state of its electron was found, and a hydrogen-like model with a calculated band mass of 1.7 free-electron masses binds it by under 0.01 eV. No negative state was found to be stable in the gap.", "Counting from the valence-band top, the study from r²SCAN's energies, in the same gap, has (+1/0) shallow, under 0.01 eV from the conduction-band bottom by a hydrogen-like model.", "At a charge of +1, it has 6 Zr at 2.56 to 2.69 Å and 4 N at 2.90 to 3.08 Å, where N had 6 Zr at 2.32 to 2.73 Å and 4 N at 2.98 to 3.03 Å.", "In HSE06 some of the charge is in a band at a charge of 0, so that state is left out.", "At a charge of −1 the extra electrons spread widely from each of the search's usual starting structures that settled in PBEsol, whose conduction band lies too low. So four distorted starting structures were relaxed again at a k-point where that band lies 0.35 eV higher. None gave a settled structure with those electrons localised in the gap. A DX centre isn't ruled out.", "These further numbers aren't settled. A state at a charge of 0 isn't counted, since some of the charge is in a band. If it is counted, then by HSE06's own states, at +1 and 0, (+1/0) lies 0.03 eV below the conduction-band bottom. The energy of so spread an electron depends on the cell. At its one k-point, the perfect crystal's lowest empty level lies 0.19 eV above the conduction-band bottom, and the electron gains up to 0.13 eV by exchange with itself."]}, "run_times": {"this_property": ["Our DFT code, r²SCAN single point (28 atoms, 32 k-points): 14 s on 4 vCPUs (AMD EPYC).", "Our DFT code, HSE06 single point with band energies (28 atoms, 48 k-points, bands at 1 k-point): 4.0 min on 16 vCPUs (AMD EPYC).", "Our DFT code, r²SCAN single point with band energies (28 atoms, 81 k-points, bands at 4 k-points): 9 s on 16 vCPUs (AMD EPYC).", "Our DFT code, r²SCAN DFPT Γ-point phonons, permittivity and Born charges with their ground state (28 atoms, 84 k-points, further k-points of its own for the field's response): 3.0 min on 16 vCPUs (AMD EPYC).", "pydefect, finite-size charge corrections, 10 runs: 2 to 4 s each on 4 vCPUs (AMD EPYC), summing to 27 s.", "Its runs, timed or not, include those on the perfect crystal, and the semilocal search for the defect's structures."]}}